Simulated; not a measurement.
{"formula": "Mo2CrGa", "space_group": "Ama2", "property": "magnetic ground state among collinear orders", "method": {"name": "r²SCAN", "program": "dft", "known_error": "On metals of V to Ni other than oxides and halides in our tests, it told rightly whether a magnet has a net moment or is an antiferromagnet in 82 of 96, made strong magnets' net moments 14% too large on average, and gave moments to 13 of 22 that have no magnetic order. Its competing phases and elements may have used any of our builds. Put on one zero, their energies agreed within 0.13 meV per atom in nine of ten, but about one magnetic run in fifty ended in another state."}, "notes": ["The moments are spins alone, and a site's is that within a sphere whose radius is about 0.4 of its atom's shortest bond.", "A label such as Mo2 counts that element's sites, in the structure's order.", "r²SCAN puts the magnetic metals Cr, Fe and Co too low in energy beside many of their compounds, so one that has been made can seem unstable, most of all where that element is among its competing phases.", "Plain r²SCAN's moments in the antiferromagnetic metals that we tested were about right where the measured ones are large, but 1 to 2 μB too high where those are about 2 μB or less. Plain r²SCAN also gives moments, small or large, to many metals that have no magnetic order."], "caution": "Some of these results are doubtful; see the notes after them.", "values": {"magnetic_order": "antiferromagnetic", "kind_of_order_is_decided_in_this_method": true, "net_moment_μB_per_formula_unit": 0.0, "site_moments_μB": {"Mo2": [0.3, -0.3], "Cr": [1.75, -1.75]}, "list_of_orders": [{"order": "the ground state's order (spins opposed in all of the Cr–Cr pairs at 3.00 Å, all at 4.51 Å and none at 6.81 Å)", "energy_meV_per_magnetic_atom": -43}, {"order": "spins opposed in half of the Cr–Cr pairs at 3.00 Å, half at 4.51 Å and none at 6.81 Å (1.4 μB on Cr)", "energy_meV_per_magnetic_atom": -6.6}, {"order": "spins opposed in all of the Cr–Cr pairs at 3.00 Å, half at 4.51 Å and all at 6.81 Å (1.1 to 1.5 μB on Cr)", "energy_meV_per_magnetic_atom": -2.3}, {"order": "parallel spins (1.2 μB on Cr)", "energy_meV_per_magnetic_atom": 0}]}, "structure": {"cell": {"a": 4.904, "b": 6.813, "c": 6.858}, "sites": [["Mo", "4a", 0, 0, 0], ["Mo", "4b", 0.25, 0.1242, 0.3696], ["Cr", "4b", 0.25, 0.3735, 0.118], ["Ga", "4b", 0.25, 0.2422, 0.7465]], "relaxed_in": "r²SCAN", "starting_structure": "a calculated one from the Open Quantum Materials Database"}, "ground_state": {"method": "r²SCAN", "program": "dft", "energy_above_hull_meV_per_atom": 99}, "notes_on_the_results": {"notes": ["By their coarse meshes of k-points, the list's energies can be several meV off.", "Spins are opposed in all of the Cr–Cr pairs at 3.00 Å. The spins form alternating (100) layers, 2.5 Å apart.", "This is the lowest state found from 17 collinear starts. The list's distances and energies, per Cr, are from rougher runs with fewer k-points, on the structure relaxed from parallel spins. With the two compared states relaxed and with the full k-points, this state lies 50 meV per Cr below parallel spins. The list leaves out further states, from +6.9 up."]}}